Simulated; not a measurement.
{"property": "XPS core-level shifts at a defect", "host": "anatase TiO₂", "formula": "TiO2", "space_group": "I4_1/amd", "defect": "N on a site of O next to N on a site of O", "symbol": "N_O–N_O(+2)", "charge": 2, "series": ["Core-level shifts of N in anatase TiO₂", "Core-level shifts of the host's atoms around a guest on a site of O next to N on a site of O in anatase TiO₂"], "method": "Every value is calculated by DFT, and not measured, in the plane-wave PAW program VASP 6.6.1. The cell has 162 sites, on a lattice from r²SCAN in our DFT code, with one mean-value k-point, a cutoff of 410 eV and the PAW files N, O and Ti_sv. The start is the lowest state of this charge in an earlier search of many sites, shapes and spins, in r²SCAN and HSE06. Its relaxation is in the meta-GGA r²SCAN, as a closed shell. That state's bonds, charges and core levels are used to choose at most three atoms, within 5.5 Å of the defect. On that structure, r²SCAN, the screened hybrid HSE06 and the GGA PBEsol give each one's binding energy as the difference of two total energies (ΔSCF), without and with a whole core hole. Its electron leaves the cell, the valence electrons relax, and the atoms and the other core electrons are held. The hole has no spin, and there is no spin–orbit coupling. Such an energy holds a constant of the PAW file, so only its shift is given, from a reference in the same supercell. Our own code aligns each cell with the perfect one by its far atoms' core levels, and takes out the potential of a charged defect's images, as Kumagai and Oba's point charges (Phys. Rev. B 89, 195205) in the crystal's calculated static permittivity. Bader charges are from critic2, with the smooth valence density summed in the whole density's basins, so they can differ from all-electron ones. The warm-ups start from neutral atoms' density, which in a charged cell draws a harmless warning from VASP's mixer (BRMIX).", "definitions": "A positive shift is to a higher binding energy. It's that between two peaks of one sample, with one Fermi level, in the limit of few defects. A defect that moves the Fermi level also moves all the peaks together, which isn't counted. A charged defect's own potential is counted, with no screening by free carriers or by a nearby defect of the other sign. The initial-state part is from the Kohn–Sham core level in the ground state, and the screening part is the rest, which is negative where the electrons screen the hole better than at the reference. The final state is the one that an SCF with a closed shell reached, and there are no satellites, widths or intensities. Few atoms lie beside a dilute defect, so a shift doesn't show that its peak could be seen. A small v is a vacancy.", "lab_check": "This method missed its lab check, whose mark was a mean miss of 25%. On 36 shifts of a host's atom with one or two known bonds changed, r²SCAN's mean miss was 0.63 eV, or 56% of the measured shifts' mean size (59% in HSE06 and 52% in PBEsol). Of the 34 that were measured at 0.3 eV or more, it gave 33 the right sign and 1 almost no shift, but it gave the smaller shift of Si–H in silicon the wrong sign. All are lines of O, C, Si, Ge or As, so no metal's line was checked, and none was measured at a lone defect in a bulk crystal. They are of the same bond at a surface, at an interface or in a film, where its strain, screening and charge differ. Our shift was too large in 13 of the 14 where our defect was charged (mostly O–H), and too small in 15 of the 22 where it was neutral. On 6 shifts between two forms of a guest, mostly in heavily doped or implanted samples, r²SCAN's mean miss was 2.55 eV (89%), with every sign right. Most of that miss is from two shifts in SiO₂ between forms of opposite charge, which it made about 2.5 times too large.", "known_error": "In our tests in r²SCAN, a cell about twice as large moved 35 shifts at 16 charged defects by a mean 0.02 eV (1.5% of their mean size) and at most 0.08, and 12 shifts at 6 neutral ones by a mean 0.04 eV (6%) and at most 0.15, at a deep defect in silicon. A cutoff of 600 eV with harder PAW files for the light elements moved 20 shifts by a mean 0.01 eV (0.7%). Like atoms' core levels in the perfect cells differ by up to 0.04 eV, and mostly by under 0.01, so a shift of under 0.1 eV means little. Searching 61 defects again, with three times the random moves, found a lower state at 7 of their 183 stable charges (4%).", "lines": [{"line": "N 1s", "atom": "N1", "which": "the defect's own N", "neighbours_in_r²SCAN": "1 N at 1.24 Å and 3 Ti at 1.99 to 2.73 Å", "Bader_charge_in_r²SCAN_e": -0.49, "against": "the line of N_O(-1) in the same crystal", "shift_eV": {"r²SCAN": 4.28, "HSE06": 4.47, "PBEsol": 3.98}, "agreement_between_methods": "The three methods agree on the sign. They span 0.49 eV, or 12% of their mean size.", "parts_in_r²SCAN_eV": {"initial_state": 3.68, "screening": 0.6}, "alignment_and_images_included_in_r²SCAN_eV": 0.19, "reference_sites_in_r²SCAN": [{"neighbours": "3 Ti at 1.88 to 1.92 Å", "Bader_charge_e": -1.32}]}, {"line": "Ti 2p", "atom": "Ti3", "which": "the Ti whose bonds the defect changes most, or one of several such, which is on or near a site of its own, 2.0 Å from the nearest part of the defect", "neighbours_in_r²SCAN": "4 O at 1.87 to 1.91 Å and 2 N at 1.99 to 2.14 Å", "Bader_charge_in_r²SCAN_e": 2.2, "against": "the line of Ti in the perfect crystal", "shift_eV": {"r²SCAN": -0.68, "HSE06": -0.85, "PBEsol": -0.61}, "agreement_between_methods": "The three methods agree on the sign. They span 0.24 eV, or 34% of their mean size.", "parts_in_r²SCAN_eV": {"initial_state": -0.6, "screening": -0.08}, "alignment_and_images_included_in_r²SCAN_eV": 0.14, "reference_sites_in_r²SCAN": [{"neighbours": "6 O at 1.93 to 1.99 Å", "Bader_charge_e": 2.33}]}, {"line": "O 1s", "atom": "O11", "which": "of the O at and around the defect, the one with the largest initial-state shift, which is on or near a site of its own, 2.8 Å from the nearest part of the defect", "neighbours_in_r²SCAN": "3 Ti at 1.87 to 1.96 Å", "Bader_charge_in_r²SCAN_e": -1.17, "against": "the line of O in the perfect crystal", "shift_eV": {"r²SCAN": 0.54, "HSE06": 0.58, "PBEsol": 0.51}, "agreement_between_methods": "The three methods agree on the sign. They span 0.07 eV, or 13% of their mean size.", "parts_in_r²SCAN_eV": {"initial_state": 0.44, "screening": 0.1}, "alignment_and_images_included_in_r²SCAN_eV": 0.14, "reference_sites_in_r²SCAN": [{"neighbours": "3 Ti at 1.93 to 1.99 Å", "Bader_charge_e": -1.16}]}], "structure_in_r²SCAN": {"shape": "One N lies 0.61 Å from a 3-fold site of O, with 1 N at 1.24 Å and 3 Ti at 1.99 to 2.73 Å. One N lies 0.62 Å from a 3-fold site of O, with 1 N at 1.24 Å and 3 Ti at 1.99 to 2.74 Å. Those two atoms are 1.24 Å apart.", "largest_force_eV_per_Å": 0.04, "triplet_above_the_closed_shell_at_this_structure_and_k_point_eV": 1.67, "nearest_and_most_shifted_atoms": {"columns": "atom, x, y and z (Å from the defect's middle), Bader charge (e), and initial-state shift (eV; N 1s, O 1s and Ti 2p) from its own site in the perfect crystal, or for one of the defect's own atoms from its reference", "rows": ["N1 0.000 0.427 -0.449 -0.49 +3.68", "N2 0.001 -0.427 0.449 -0.49 +3.68", "Ti3 0.005 1.252 1.520 +2.20 -0.60", "Ti4 -0.006 -1.260 -1.511 +2.20 -0.60", "O5 1.883 1.000 1.692 -1.17 +0.19", "O6 -1.883 -1.008 -1.685 -1.17 +0.19", "O7 -1.885 1.004 1.686 -1.17 +0.21", "O8 1.883 -1.013 -1.678 -1.17 +0.21", "Ti9 -0.005 3.050 -1.196 +2.28 -0.02", "Ti10 0.006 -3.060 1.207 +2.28 -0.03", "O11 0.007 2.947 0.736 -1.17 +0.44", "O12 -0.009 -2.954 -0.724 -1.17 +0.44", "O13 1.847 2.730 -1.572 -1.17 +0.19", "O14 -1.848 2.740 -1.567 -1.17 +0.16", "O15 -1.846 -2.736 1.581 -1.17 +0.19", "O16 1.846 -2.745 1.576 -1.17 +0.17", "O17 0.000 -1.062 -3.368 -1.16 +0.25", "O18 -0.001 1.055 3.376 -1.16 +0.25", "O19 -0.006 4.803 -0.848 -1.12 +0.43", "O20 0.008 -4.812 0.857 -1.12 +0.43"]}, "references": {"N_O(-1)": "One N lies on a 3-fold site of O, with 3 Ti at 1.88 to 1.92 Å."}, "primitive_cell_Å": ["-3.7775 0.0000 0.0000", "0.0000 -3.7775 0.0000", "1.8888 1.8888 4.7904"], "supercell_matrix": [[2, -1, 2], [1, -2, -2], [4, 1, 1]], "nearest_image_Å": 12.8}, "run_times": ["r²SCAN relaxation in VASP, with core levels and a triplet's single point (162 atoms): 1,434 s on 16 vCPUs (AMD EPYC).", "r²SCAN relaxation of the perfect cell in VASP, with core levels and Bader charges (162 atoms): 393 s on 16 vCPUs (AMD EPYC).", "r²SCAN relaxation in VASP, with core levels, a triplet's single point and Bader charges (162 atoms): 1,021 s on 16 vCPUs (AMD EPYC).", "r²SCAN single point in VASP, and its Bader charges in critic2, 3 runs (162 atoms): 293 to 346 s each on 16 vCPUs (AMD EPYC, Intel Xeon).", "r²SCAN single points without a core hole and with each, in VASP, from a semilocal warm-up, 4 runs (162 atoms): 549 to 1,733 s each on 16 vCPUs (AMD EPYC, Intel Xeon).", "HSE06 single point without a core hole, in VASP, from a semilocal warm-up, 3 runs (162 atoms): 1,443 to 2,324 s each on 16 vCPUs (AMD EPYC, Intel Xeon).", "HSE06 single point with a core hole, in VASP, from a semilocal warm-up, 6 runs (162 atoms): 1,610 to 3,602 s each on 16 vCPUs (AMD EPYC, Intel Xeon).", "PBEsol single points without a core hole and with each, in VASP, from a semilocal warm-up, 4 runs (162 atoms): 333 to 727 s each on 16 vCPUs (AMD EPYC).", "PBEsol single point without a core hole, in VASP, from a semilocal warm-up (162 atoms): 159 s on 16 vCPUs (AMD EPYC)."]}